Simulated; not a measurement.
{"formula": "Zn3In2F8", "space_group": "C2/m", "property": "relaxed structure and formation energy", "method": {"name": "r²SCAN+rVV10", "program": "dft", "known_error": "On layered crystals in our tests, it missed measured formation enthalpies by 0.08 eV per atom and volumes by 1.9% on average; but in 131 F-rich crystals, r²SCAN+rVV10, mostly without a U, made every volume smaller than the measured one, by 6% on average. Its competing phases and elements may have used one too. Put on one zero, their energies agreed within 0.13 meV per atom in nine of ten, but about one magnetic run in fifty ended in another state."}, "notes": ["The hull is built from a list of measured and predicted phases of these elements, in the same method. Most of those were relaxed by a learned potential and then loosely by DFT, which in a few left the potential's cell as it was.", "A label such as Zn1 counts that element's sites, in the structure's order.", "The formation energy is relative to hcp Zn, fcc In and F₂ molecules.", "Our list of phases has no other structure of this formula, so none was compared.", "The gap of a halide in r²SCAN+rVV10 is typically 25 to 35% too narrow, by our tests."], "values": {"formation_energy_eV_per_atom": -2.334, "energy_above_hull_meV_per_atom": 62, "cohesive_energy_eV_per_atom": 3.68, "band_gap_eV": 2.85, "gap_is_direct": false, "least_direct_gap_eV": 3.08, "density_g_per_cm3": 4.48, "volume_Å3_per_atom": 16.47, "magnetic_order": "none", "dimensions_of_bonding": 2, "is_polar": false, "nearest_neighbours_Å": {"Zn–F": 2.01, "In–F": 2.36}, "neighbours": {"Zn1": "6 F at 2.02 Å [ZnF₆ octahedron, angles 83 to 97°]", "Zn2": "6 F (2 at 2.01, 2 at 2.02 and 2 at 2.06 Å) [ZnF₆ octahedron, angles 82 to 96°]", "In": "3 F (2 at 2.36 and 1 at 2.39 Å) [InF₃ trigonal pyramid]", "F1": "3 Zn (1 at 2.02 and 2 at 2.06 Å)", "F2": "2 Zn at 2.01 Å (94° apart) and 1 In at 2.39 Å", "F3": "2 Zn at 2.02 Å (98° apart) and 1 In at 2.36 Å"}, "shortest_distances_of_other_pairs_Å": {"Zn–Zn": 2.95, "Zn–In": 3.95}, "lowest_mixture_of_other_formulas": [{"formula": "ZnF2", "space_group": "P4_2/mnm", "share_of_atoms": 0.692, "formation_energy_eV_per_atom": -2.619, "structure_is_from": "the Materials Project"}, {"formula": "InF3", "space_group": "Pnma", "share_of_atoms": 0.205, "formation_energy_eV_per_atom": -2.841, "structure_is_by_analogy": true}, {"formula": "In", "share_of_atoms": 0.103}], "energy_above_that_mixture_meV_per_atom": 62}, "structure": {"cell": {"a": 14.21, "b": 6.067, "c": 5.247, "beta": 108.76}, "sites": [["Zn", "2a", 0, 0, 0], ["Zn", "4h", 0, 0.257, 0.5], ["In", "4i", 0.3077, 0, 0.8385], ["F", "4i", 0.0761, 0, 0.399], ["F", "4i", 0.4137, 0, 0.5643], ["F", "8j", 0.0788, 0.2413, 0.8953]], "relaxed_in": "r²SCAN+rVV10", "before_relaxation": {"source": "a calculated one from the Alexandria database", "space_group": "C2/m", "cell": {"a": 14.22, "b": 6.306, "c": 5.436, "beta": 109.03}, "sites": [["Zn", "2a", 0, 0, 0], ["Zn", "4h", 0, 0.2555, 0.5], ["In", "4i", 0.3079, 0, 0.8404], ["F", "4i", 0.0775, 0, 0.3986], ["F", "4i", 0.4125, 0, 0.5548], ["F", "8j", 0.08, 0.2339, 0.8901]]}}, "notes_on_the_results": {"notes": ["DFT reaches this structure both by itself and after a learned potential has taken the relaxation's first steps. No distortion of lower symmetry was looked for, except any that an order of spins or orbitals brings, so the crystal may be unstable against one.", "Through its 6 F, each Zn shares edges with 4 Zn, and corners with 4 In. Through its 3 F, In shares corners with 6 Zn.", "The strongest bonds, judged by their lengths, form layers, and the shortest contact between those is In–F at 3.36 Å.", "The InF₃ in the mixture lies 9 meV per atom below a measured form, which is in space group R-3c (COD 1535574).", "The relaxed crystal is itself among the listed phases, one from Alexandria.", "No moments survive from a start with parallel spins.", "The band gap is indirect, from a point near k = (0.22, 0, 0.11) to a point near k = (1, 0.15, 0). The least direct gap lies at a point near k = (1, 0.07, 0). Here k is in the reciprocal axes of the conventional cell."]}, "run_times": {"relaxation_and_ground_state": ["The learned potential PET-MAD, first guess at the structure, which DFT may not use (13 atoms): 10 s on 4 vCPUs (Intel Xeon).", "r²SCAN+rVV10 single point, 2 runs (13 atoms, 48 k-points, spin-polarised): 15 s each on 4 vCPUs (AMD EPYC).", "r²SCAN+rVV10 relaxation, 4 runs (13 atoms): from 7 s (32 k-points, 5 steps) to 11 s (200 k-points, 2 steps) on 16 vCPUs (AMD EPYC), summing to 39 s.", "r²SCAN+rVV10 single point with band energies, 2 runs (13 atoms, 48 k-points): 7 s (bands at 47 k-points) and 9 s (bands at 105 k-points) on 16 vCPUs (AMD EPYC).", "r²SCAN+rVV10 single point with band energies (13 atoms, 48 k-points, bands at 30 k-points): 13 s on 4 vCPUs (AMD EPYC).", "Together these used 18 vCPU-minutes."]}}